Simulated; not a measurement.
{"formula": "ZrVMn", "space_group": "Amm2", "property": "plasma frequency and Fermi velocity", "method": {"name": "r²SCAN", "program": "The DFT code and BoltzTraP2 26.3.1", "known_error": "In our tests on 28 metals, its plasma frequencies missed the measured ones by 13% in the median and were mostly too high, most of all in the magnets Fe and FeSn, at 1.7 and 2.6 times the measured."}, "notes": ["BoltzTraP2 interpolated the bands from 1650 irreducible k-points. The sums over the Fermi surface are at 300 K, without spin–orbit coupling. The plasma frequency is Drude's, unscreened. All electrons are taken to have one mean free path λ, which isn't calculated. Correlations that make electrons heavier are left out.", "These are the figures of the magnetic order that is given, and can change much with that order.", "The remaining notes are on the crystal's structure and ground state.", "r²SCAN can give a metal moments that are too large, or that the real one lacks, and can choose the wrong order.", "r²SCAN's large moments on V or Mn made several metals' volumes over 5% too large in our tests."], "values": {"plasma_frequency_eV": 1.44, "rms_fermi_velocity_1e5_m_per_s": 1.17, "resistivity_times_mean_free_path_1e-16_ohm_m2": 30.7, "lowest_plasma_frequency_eV": 1.22, "highest_plasma_frequency_eV": 1.55, "resistivity_times_mean_free_path_along_best_axis_1e-16_ohm_m2": 27.6, "resistivity_times_mean_free_path_along_worst_axis_1e-16_ohm_m2": 38.1}, "structure": {"cell": {"a": 8.267, "b": 5.254, "c": 9.093}, "sites": [["Zr", "4c", 0.1867, 0, 0], ["Zr", "4c", 0.3144, 0, 0.3294], ["V", "4c", 0.2539, 0, 0.6678], ["V", "4d", 0, 0.2385, 0.251], ["Mn", "2a", 0, 0, 0.4983], ["Mn", "2b", 0.5, 0, 0.8384], ["Mn", "4e", 0.5, 0.248, 0.083]], "relaxed_in": "r²SCAN", "starting_structure": "a guess, made by putting other elements into another crystal's structure, and relaxing or resizing it with learned potentials"}, "ground_state": {"method": "r²SCAN", "program": "dft", "energy_above_hull_meV_per_atom": 56, "magnetic_order": "antiferromagnetic"}, "notes_on_the_results": {"notes": ["The plasma frequency is 1.55 eV along b, 1.53 along a and 1.22 along c, with a root mean square of 1.44. On their own k-mesh, these sums have 0.95 states per eV and atom at the Fermi level.", "The resistivity times λ is 27.6 × 10⁻¹⁶ Ω m² along a, 28.2 along b and 38.1 along c, with a harmonic mean of 30.7.", "The remaining notes are on the crystal's structure and ground state.", "The crystal lies 56 meV per atom above another structure of this formula, one from OQMD in space group Imma."]}, "run_times": {"this_property": ["r²SCAN single point with band energies, 19 runs (24 atoms, 240 k-points, spin-polarised): from 88 s (bands at 48 k-points) to 8.1 min (bands at 315 k-points) on 16 vCPUs (Intel Xeon), summing to 82 min.", "BoltzTraP2, band interpolation and Boltzmann transport, 5 runs (24 atoms): from 5 s (30 bands, 48 irreducible k-points) to 30 s (32 bands, 1,650 irreducible k-points) on 4 vCPUs (Intel Xeon), summing to 59 s.", "Together these used 22 vCPU-hours."]}}